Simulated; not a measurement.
{"formula": "Zr2FeZn3", "space_group": "R-3m", "property": "Bader charges", "method": {"name": "r²SCAN, with Bader's analysis of the density", "program": "our DFT code", "known_error": "In our tests on over 100 crystals, our DFT code's and VASP's mean charges of an element differed by 0.01 e in the median, and by about 0.3 e at most, in perchlorates, where our DFT code's match a calculation with all the electrons."}, "notes": ["A Bader charge is not an oxidation state: in a salt it's usually smaller, and in an alloy it also counts how the atoms share the space.", "Our own script averages the atoms' charges, and gives any maximum of the density on a bond between two like atoms of a non-metal or metalloid to those atoms.", "Electrons between the atoms, as in an electride, count as an atom's unless the density has a maximum there.", "The remaining notes are on the crystal's structure and ground state.", "r²SCAN puts the magnetic metals Cr, Fe and Co too low in energy beside many of their compounds, so one that has been made can seem unstable, most of all where that element is among its competing phases.", "r²SCAN can give a metal moments that are too large, or that the real one lacks, and can choose the wrong order."], "structure": {"cell": {"a": 5.143, "c": 12.798}, "sites": [["Zr", "6c", 0, 0, 0.3744], ["Fe", "3a", 0, 0, 0], ["Zn", "9d", 0.5, 0, 0.5]], "relaxed_in": "r²SCAN", "starting_structure": "a calculated one from the Alexandria database"}, "values": {"mean_charges_e": {"Zr": 1.17, "Fe": -0.57, "Zn": -0.59}, "mean_basin_volumes_Å3": {"Zr": 16.4, "Fe": 16.5, "Zn": 16.1}}, "ground_state": {"method": "r²SCAN", "program": "our DFT code", "energy_above_hull_meV_per_atom": 73, "magnetic_order": "ferrimagnetic"}, "run_times": {"this_property": ["Our DFT code, r²SCAN single point with Bader charges (6 atoms, 1,024 k-points, spin-polarised): 54 s on 4 vCPUs (AMD EPYC)."]}}